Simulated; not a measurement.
{"formula": "SrGaOsO5", "space_group": "C2/c", "property": "refractive index and optical absorption", "method": {"name": "r²SCAN by independent particles, moved to HSE06's gap, without excitons, local fields, phonons or spin–orbit coupling", "program": "dft", "known_error": "We have no test on magnets, and in our tests on 54 other crystals with direct gaps over 1.2 eV, it missed the refractive index measured below the gap by 3% on average."}, "notes": ["In a magnet one shift for all transitions is crude, and those within an ion's own shell, which colour many such crystals, are missing. If p, d or f levels of Os form a band edge, spin–orbit coupling mixes them, which can brighten a weak or forbidden transition, though not one that parity forbids, and can shrink the spread between polarisations.", "Spin–orbit coupling, which is left out, may change the gap and this spectrum.", "The onsets share the error of HSE06's gap. In our one test on a magnet of a 4d or 5d metal HSE06's gap was about 2 eV wider than the measured one, and in 44 magnetic insulators of 3d metals it missed by 0.7 eV on average.", "The remaining notes are on the crystal's structure and ground state.", "With spin–orbit coupling a gap in r²SCAN is usually too narrow, so it needn't be nearer the real one than the gap without.", "The magnetic orders were compared without spin–orbit coupling, which is strong on Os, and can change which is lowest.", "r²SCAN can choose the wrong magnetic order, or give one to a crystal that really has none."], "caution": "The crystal's structure or ground state is in some doubt; see the notes after the results.", "structure": {"cell": {"a": 6.808, "b": 9.193, "c": 7.308, "beta": 113.89}, "sites": [["Sr", "4e", 0, 0.3337, 0.25], ["Ga", "4e", 0, 0.6909, 0.25], ["Os", "4a", 0, 0, 0], ["O", "4e", 0, 0.0562, 0.25], ["O", "8f", 0.0995, 0.1998, 0.5952], ["O", "8f", 0.199, 0.4372, 0.9218]], "relaxed_in": "r²SCAN", "starting_structure": "a calculated one from the Alexandria database"}, "values": {"refractive_index_at_long_wavelengths": 2.31, "electronic_permittivity": 5.35, "refractive_index_at_589_nm": 2.62, "refractive_index_at_589_nm_by_polarisation": {"perpendicular to the bc plane": 2.25, "along b": 2.29, "along c": 3.2}, "birefringence_at_long_wavelengths": 0.505, "birefringence_at_589_nm": 0.949, "abbe_number": null, "onset_of_direct_absorption_at_1_per_μm_eV": 2.59, "onset_above_band_gap_eV": 0.09, "onset_of_direct_absorption_at_10_per_μm_eV": 2.64, "direct_absorption_at_589_nm_per_μm": 0, "efficiency_of_an_ideal_solar_cell_0.5_μm_thick_by_direct_absorption_percent": 10.2}, "ground_state": {"method": "r²SCAN", "program": "dft", "energy_above_hull_meV_per_atom": 0, "magnetic_order": "antiferromagnetic"}, "notes_on_the_results": {"notes": ["Every transition is moved up by 1.27 eV, which makes the least direct gap 2.59 eV, as in HSE06. The band gap in HSE06 is 2.50 eV, and without phonons nothing is absorbed between the two.", "The transition across r²SCAN's least direct gap is weak: its Kane energy 2|p|²/m is 0.75 eV, as a mean over polarisations. That is summed over the 3 transitions within about 0.03 eV of the lowest. No transition at that point up to 3.0 eV higher has a mean Kane energy of 1 eV. But absorption is strong just above that gap, so the transition across the least direct gap doesn't describe the edge.", "Some polarisation reaches 1 per μm at 2.59 eV, and at 2.70 eV all of them do, a spread of 0.11 eV. The first polarisation lies at 6° from c and the last perpendicular to the bc plane, 85° apart.", "Up to 10 eV, the mean ε₂, smoothed by 0.1 eV, has peaks of 11 at 3.0 eV, 5.8 at 5.0 eV and 3.8 at 8.0 eV.", "The mean index rises by 0.6534 from 656 to 486 nm, for an Abbe number of 2.5, which doesn't count, since the crystal absorbs at or near those wavelengths.", "Sunlight (AM1.5G) offers 6.1 mA/cm² above the band gap of 2.50 eV, of which a film 500 nm thick on a mirror, with no reflection at its front, absorbs 5.0 by direct transitions. With only the radiative loss of a perfect absorber with that gap, a film's efficiency would be 10.2%.", "The remaining notes are on the crystal's structure and ground state.", "The ground state's band edges weren't searched for again with spin–orbit coupling, so its gap with that may be too wide.", "Without a U, the gap in r²SCAN of a compound with moments on an open d shell can be several times too narrow."]}, "run_times": {"this_property": ["HSE06 single point with band energies (32 atoms, 3×3×3 k-mesh, bands at 9 k-points, spin-polarised): 1.9 min on 16 vCPUs (Intel Xeon).", "r²SCAN single point with independent-particle optics (32 atoms, 96 k-points, 48-point k-mesh for the optics, 270 bands, k·p interpolation between the k-points, spin-polarised): 77 s on 16 vCPUs (AMD EPYC).", "r²SCAN single point with independent-particle optics (32 atoms, 96 k-points, 1 k-point for the optics, 81 empty bands, spin-polarised): 25 s on 16 vCPUs (AMD EPYC).", "Together these used 57 vCPU-minutes."]}}